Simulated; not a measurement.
{"formula": "HfZr3Fe4", "space_group": "P4/mmm", "property": "orbital make-up of the electronic states", "method": {"name": "r²SCAN, with Löwdin's projections of the states", "program": "our DFT code", "known_error": "In our tests on 61 crystals, our DFT code and VASP agreed within 0.05 eV on a centre and 1 point on a share nine times in ten, but another choice of orbitals often changes a share by 10 to 60% of itself, and typically moves a centre by 0.1 eV, or by 0.3 for an early metal's d and 0.7 for a metal's p."}, "notes": ["Our DFT code projects the states on free atoms' orbitals, made orthogonal by Löwdin's method, and our own script averages over energy, so counts and shares are approximate.", "A shell's centre is the mean energy of the middle 80% of its filled states, over all its element's atoms, and its marks are the means around their 10% and 90% points. Its count includes its share of the bonds, so a formally empty shell has one too.", "Energies are from the Fermi level, and states are counted down to −12 eV, or −17 for Hf 5d and Zr 4d. A shell may have gaps between its marks, so its centre is a mean and needn't be a level. Weight in a distant band can pull a mark far out, and the centre too.", "Densities of states are of both spins, and are converged to about 5%, except beside narrow peaks and in dips. Those at the Fermi level are averaged over about 0.1 eV, so beside a steep edge they take in its tail.", "The rest of the states lies in shells that aren't named, such as most elements' outer s, or in no orbital, as between the atoms. Most metals' empty p shells aren't projected on, so their neighbours' counts and shares take in part of that weight.", "These states are calculated without spin–orbit coupling, which would split Hf 5d.", "The remaining notes are on the crystal's structure and ground state.", "r²SCAN puts the magnetic metals Cr, Fe and Co too low in energy beside many of their compounds, so one that has been made can seem unstable, most of all where that element is among its competing phases.", "r²SCAN can give a metal moments that are too large, or that the real one lacks, and can choose the wrong order."], "structure": {"cell": {"a": 3.187, "c": 12.565}, "sites": [["Hf", "1a", 0, 0, 0], ["Zr", "1b", 0, 0, 0.5], ["Zr", "2g", 0, 0, 0.2487], ["Fe", "2h", 0.5, 0.5, 0.1232], ["Fe", "2h", 0.5, 0.5, 0.3744]], "relaxed_in": "r²SCAN", "starting_structure": "a calculated one from the Alexandria database"}, "values": {"filled_shells": {"Hf 5d": {"electrons_per_atom": 3.1, "centre_eV": -2.19, "lower_mark_eV": -3.9, "upper_mark_eV": -0.8}, "Zr 4d": {"electrons_per_atom": 3.2, "centre_eV": -2.12, "lower_mark_eV": -3.7, "upper_mark_eV": -0.7}, "Fe 3d": {"electrons_per_atom": 6.9, "centre_eV": -1.53, "lower_mark_eV": -2.9, "upper_mark_eV": -0.5}}, "states_at_the_fermi_level_per_eV_per_atom": 0.41, "mean_states_per_eV_per_atom_in_ranges_from_the_fermi_level": {"−1.5 to 0 eV": 1.69, "−0.3 to 0 eV": 0.7, "0 to 0.3 eV": 0.39, "0 to 1.5 eV": 0.69}, "shares_at_the_fermi_level_percent": {"Fe 3d": 46, "Zr 4d": 27, "Hf 5d": 8, "the rest": 19}, "states_at_the_fermi_level_per_eV_per_atom_of_its_element": {"Hf 5d": 0.26, "Zr 4d": 0.29, "Fe 3d": 0.38}}, "ground_state": {"method": "r²SCAN", "program": "our DFT code", "energy_above_hull_meV_per_atom": 118, "magnetic_order": "antiferromagnetic"}, "notes_on_the_results": {"notes": ["Within 1.5 eV of the Fermi level the density of states, per eV and atom and averaged over about 0.1 eV, is highest (2.63) at −1.15 eV. It stays above half of that from −2.33 to −0.43 eV, which reaches beyond those 1.5 eV. Within 1.5 eV of the Fermi level it is lowest (0.38) at +0.15 eV."]}, "run_times": {"this_property": ["Our DFT code, r²SCAN single point with density of states (8 atoms, 363 k-points, 2,646-point k-mesh for the density of states, spin-polarised): 77 s on 16 vCPUs (AMD EPYC)."]}}